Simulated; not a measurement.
{"formula": "Li2CuI3", "space_group": "Cc", "property": "electric field gradients and quadrupole couplings", "method": {"name": "r²SCAN+rVV10", "program": "dft", "known_error": "In our tests on 74 crystals, 83 quadrupole couplings of various elements lay typically 10% from the measured ones, and within 25% four times in five, though small ones can be far off."}, "notes": ["The gradients are for atoms at rest. Vzz is the tensor's principal value of largest size. A coupling is the size of eQVzz/h, for the isotope's tabulated quadrupole moment Q (Stone, IAEA, INDC(NDS)-0833, 2021). A site's number counts its element's sites in the structure's order.", "Spin–orbit coupling is left out, which can move the gradients at and beside I. In our tests it moved some heavy elements' by next to nothing, and Bi's in Bi₂Se₃ by over half.", "The remaining notes are on the crystal's structure and ground state.", "r²SCAN binds monovalent Cu in halides too weakly against divalent Cu and the metal, by 0.3 to 0.5 eV for each Cu atom in our tests against measurement. So it makes the real CuCl, CuBr and CuI unstable, and halides with less Cu too stable.", "r²SCAN+rVV10 puts Cu's and Ag's filled d levels too high, so such a compound's gap is typically 1 to 2 eV too narrow, and can close."], "caution": "Some of these results are doubtful; see the notes after them.", "values": {"sites": {"Li1": {"Vzz_1e21_V_per_m2": 0.013, "asymmetry": 0.18, "isotope": "7Li", "quadrupole_coupling_size_MHz": 0.013, "highest_NQR_line_MHz": 0.007}, "Li2": {"Vzz_1e21_V_per_m2": 0.0}, "Cu": {"Vzz_1e21_V_per_m2": -0.21, "asymmetry": 0.31, "Vzz_axis": "at 30° to its shortest bond (to I)", "isotope": "63Cu", "quadrupole_coupling_size_MHz": 1.1, "highest_NQR_line_MHz": 0.559}, "I1": {"Vzz_1e21_V_per_m2": 12.7, "asymmetry": 0.14, "isotope": "127I", "quadrupole_coupling_size_MHz": 212, "highest_NQR_line_MHz": 63.2}, "I2": {"Vzz_1e21_V_per_m2": 12.9, "asymmetry": 0.08, "isotope": "127I", "quadrupole_coupling_size_MHz": 215, "highest_NQR_line_MHz": 64.3}, "I3": {"Vzz_1e21_V_per_m2": 13.3, "asymmetry": 0.96, "isotope": "127I", "quadrupole_coupling_size_MHz": 221, "highest_NQR_line_MHz": 58.9}}}, "structure": {"cell": {"a": 7.605, "b": 13.235, "c": 7.581, "beta": 109.1}, "sites": [["Li", "4a", 0, 0.084, 0], ["Li", "4a", 0.0004, 0.2533, 0.5006], ["Cu", "4a", 0.0008, 0.4197, 0.0006], ["I", "4a", 0.3644, 0.4158, 0.119], ["I", "4a", 0.3795, 0.2428, 0.62], ["I", "4a", 0.3826, 0.0767, 0.1362]], "relaxed_in": "r²SCAN+rVV10", "starting_structure": "a calculated one from the Alexandria database"}, "ground_state": {"method": "r²SCAN+rVV10", "program": "dft", "energy_above_hull_meV_per_atom": 24, "magnetic_order": "none"}, "notes_on_the_results": {"notes": ["By Löwdin's projections, Cu's d orbitals hold 9.93 electrons, and dxy + dx²−y² − (dxz + dyz)/2 − dz² is 0.00, with z along the axis of Vzz. These counts move charge from anions to cations, so they compare only between sites with like neighbours, and to about 0.03 electron. A positive imbalance makes Vzz more positive, but uneven p orbitals, which aren't counted, often outweigh it.", "At Li2, Vzz is under 0.005 in size, and is counted as zero.", "Where the asymmetry is near 1, Vzz's sign and axis say little."]}, "run_times": {"this_property": ["r²SCAN+rVV10 single point with electric field gradients (12 atoms, 5×5×5 k-mesh): 26 s on 16 vCPUs (Intel Xeon).", "r²SCAN+rVV10 single point (12 atoms, 5×5×5 k-mesh): 24 s on 16 vCPUs (Intel Xeon).", "Together these used 13 vCPU-minutes."]}}